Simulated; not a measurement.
{"title": "On bare β-Ga₂O₃(010), one Ga atom takes 2 Me₂amd", "sort": "removal by an acid", "process": "A model of a step in thermal atomic layer etching. Materials and reagents are varied systematically, so this pair needn't be a known or workable etch.", "surface": "bare β-Ga₂O₃(010). The reacting atom is one of the top Ga atoms, chosen for its low coordination. It starts with 3 O as neighbours.", "notation": "Each energy is that of its equation's right side less the left, so it's negative where energy is released. What isn't in square brackets is a gas. Me₂amd is N,N'-dimethylacetamidinate.", "series": [{"series": "On oxides, a metal atom takes 2 Me₂amd", "what_changes": "the surface", "here": "bare β-Ga₂O₃(010)"}, {"series": "On bare β-Ga₂O₃(010), one Ga atom takes 2 of an anionic ligand", "what_changes": "the ligand", "here": "Me₂amd"}, {"series": "On bare β-Ga₂O₃(010), one Ga atom takes one Me₂amd after another", "what_changes": "their number", "here": 2}], "method": {"slab": "The slab was cut from the bulk crystal, with 6 planes, of which the lowest 2 are held. Its back is bare and relaxed. For this record DFT relaxed all but the 40 held atoms of the slab's 120 (Ga₄₈O₇₂), in a periodic cell of 11.59 by 12.21 Å at 104° (1.37 nm²) that is 27.5 Å high.", "dft": "Plane-wave PAW DFT in our DFT code, with a cutoff of 570 eV (around which the plane waves fade out), the Γ point alone, Gaussian smearing of 0.02 eV and a dipole correction. Each gas is one molecule in a box, at the same cutoff. Structures were converged on r²SCAN+rVV10's own forces, to 0.03 eV/Å unless a doubt says otherwise, by our optimiser, in which a learned potential only chooses the next point. Each energy is then a single point with a search for lower electronic states, magnetic ones included. The values in HSE06-D3(BJ), rev-vdW-DF2, RPBE and ωB97M-V are such single points on r²SCAN+rVV10's structures, and not those methods' own minima or saddles. RPBE has no dispersion term, so can put a state that dispersion binds, as it does a large adsorbed molecule, far too high.", "search": "Each changed surface was searched with the potential PET-MAD-S 1.6, learned from r²SCAN without spin, with D3(BJ) added, in 432 to 816 relaxations from random starts, short hot dynamics, ligands placed anew, hops of anions and hops of protons. Only forms in which every ligand is whole and bonded to the reacting atom, and no other metal atom has moved by over 1.6 Å, were counted. Those counts include a deeper search, from new starts and with more moves of anions, for the surface with 1 Me₂amd on its Ga atom and 1 H on its O atoms and the surface with 2 Me₂amd on its Ga atom and 2 H on its O atoms. More starts were then made from these states' forms and their relatives' (with other ligands, or more or fewer, on this slab or a like one), and most were first relaxed and ranked with a second learned potential. Such a start led DFT to the given form of [the surface with 1 Me₂amd on its Ga atom and 1 H on its O atoms]. This record's counts and times leave out that ranking, and the starts that weren't kept. Molecules' shapes and spins were searched with the learned potential OrbMol-v2. DFT relaxed the lowest one or few of each, and its own lowest is given. A lower form may exist."}, "known_errors": ["This sort missed our check against whether acetylacetone etches oxide powders continuously, a little or not at all, which tests only an order. Over 9 cases, the energy of an atom's whole removal from one flat face in r²SCAN+rVV10 put 7 of 20 like pairs (35%) in the measured order, where the mark was 75% and chance gives 50%. So these energies alone don't tell which oxides an acid etches. No other acid was tested. Split afterwards, 4 of 6 pairs of one valence were right, but only 3 of the other 14. The likely reason is that these energies lack the entropy of the gas that is used up, and so favour a metal that takes more ligands.", "A search with twice the effort and another seed led DFT to a form of one of the changed surfaces over 0.1 eV lower in 11 of 46 repeated cases (by up to 1.33 eV). Those repeats were made without any deeper search. On halides, slabs with 1.5 to 2.1 times the atoms changed 12 cases' energies by 0.076 eV on average (2.1% of their mean size), and by at most 0.22. VASP, on the same structures and where it found the same total moments, changed 26 cases' energies by 0.035 eV on average (1.3% of their mean size), and by at most 0.18. A finer k-mesh changed 24 cases' energies by 0.007 eV on average (0.2% of their mean size), and by at most 0.08.", "With two or more ligands on the atom, one search alone can miss a far lower form. ", "Molecules and crystals passed our check of the changes between like cases, against measured or tabulated enthalpies, which include the vibrations that these energies lack. r²SCAN+rVV10's mean errors, with their shares of the enthalpies' mean size, were 0.17 eV (5%) for 19 sublimations of halides, 0.10 eV (9%) for 13 gaseous dimers and adducts, 0.31 eV (33%) for 9 gas reactions that each exchange two to four F for Cl (half of it from InF₃ alone) and 0.33 eV (35%) for 4 reactions that form gaseous acetylacetonates. In the first two groups its values mostly lie above the enthalpies. On r²SCAN+rVV10's structures the four shares were 4, 8, 50 and 52% in HSE06-D3(BJ); 11, 10, 39 and 46% in rev-vdW-DF2; 43, 42, 41 and 53% in RPBE; 4, 5, 35 and 24% in ωB97M-V.", "Energies are electronic ones, extrapolated to no smearing, with no zero-point, thermal or entropy terms and no spin–orbit coupling. They hold for this slab and coverage, and the slab's size wasn't varied for this case.", "These are differences between minima. No barrier was calculated, nor any decomposition of the ligands, and each gas is the one written molecule, though some would condense or form larger ones."], "values": [{"quantity": "energy to take up the last ligand from its acid", "definition": "[the surface with 1 Me₂amd on its Ga atom and 1 H on its O atoms] + H(Me₂amd) → [the surface with 2 Me₂amd on its Ga atom and 2 H on its O atoms]", "eV": {"r²SCAN+rVV10": -2.12, "HSE06-D3(BJ)": -2.1, "rev-vdW-DF2": -1.91, "RPBE": -0.75, "ωB97M-V": -2.23}, "agreement": "The 4 methods with dispersion agree on the sign, and span 0.32 eV, or 15% of r²SCAN+rVV10's value. RPBE, without dispersion, has the same sign as r²SCAN+rVV10."}], "notes": ["With 1 Me₂amd, 1 of the surface's own O has changed site. That state's energy includes this, on which the methods can differ much.", "In the search for the surface with 2 Me₂amd on its Ga atom and 2 H on its O atoms, the learned potential met a form 0.13 eV below its own lowest, in which a ligand was no longer bonded to the reacting atom, and which DFT didn't calculate. That form was passed over, so the state may be metastable.", "With 2 Me₂amd, 1 of the surface's own O has changed site. That state's energy includes this, on which the methods can differ much.", "With 2 Me₂amd, the Ga atom has moved 3.6 Å from its site, and is already partly removed."], "states": {"about": "All of these are r²SCAN+rVV10's, unless a key names another method. An atom's number is its place in the cell, and a bonded neighbour is any atom within about 1.3 times the sum of the covalent radii. A slab's gap and edges are those of the whole thin slab at its k-points, surface states and underside included, so they aren't the material's own. The dipole is the whole cell's, and is positive where its positive end is on top. Numbers differ from state to state. Positions are those of the reacting atom, its ligands and their bonded neighbours, or of the atoms around a vacancy, with the vacuum along +z.", "each": [{"state": "the starting surface", "formula": "Ga₄₈O₇₂", "bonded_neighbours_Å": {"Ga104": "O111 1.73, O116 1.79, O98 1.83"}, "bonds_that_tie_it_to_the_surface_Å": {"Ga104": [1.73, 1.79, 1.83]}, "bader_charges_e": {"Ga104": 1.85}, "gap_eV": {"r²SCAN+rVV10": 1.92, "HSE06-D3(BJ)": 3.11}, "band_edges_from_the_vacuum_eV": {"r²SCAN+rVV10": {"highest_filled": -6.41, "lowest_empty": -4.48}, "HSE06-D3(BJ)": {"highest_filled": -7.19, "lowest_empty": -4.08}}, "dipole_e_Å": 0.0, "positions_Å": "O98 4.44 11.78 12.22; Ga104 4.29 10.41 13.43; O111 2.68 9.92 13.80; O116 5.84 9.57 13.76"}, {"state": "the surface with 1 Me₂amd on its Ga atom and 1 H on its O atoms", "formula": "Ga₄₈C₄H₁₀N₂O₇₂", "other_starts_relaxed_by_dft_lie_higher_by_eV": [0.2, 0.32, 0.32, 0.39, 0.43], "bonded_neighbours_Å": {"Ga104": "O111 1.79, O98 1.88, O116 1.89, N126 1.91", "H121": "O117 1.04"}, "bonds_that_tie_it_to_the_surface_Å": {"Ga104": [1.79, 1.88, 1.89]}, "ligands'_bonds_to_metal_atoms_Å": ["Me₂amd: N122–Ga102 1.93, N126–Ga104 1.91"], "rise_from_its_starting_place_Å": 0.42, "bader_charges_e": {"Ga104": 1.9, "N122": -1.32, "N126": -1.32, "sum over the ligands": -0.45}, "gap_eV": {"r²SCAN+rVV10": 1.99, "HSE06-D3(BJ)": 3.17}, "dipole_e_Å": 0.65}, {"state": "the surface with 2 Me₂amd on its Ga atom and 2 H on its O atoms", "formula": "Ga₄₈C₈H₂₀N₄O₇₂", "other_starts_relaxed_by_dft_lie_higher_by_eV": [0.15, 0.31, 1.13, 1.31, 1.42, 1.51], "bonded_neighbours_Å": {"Ga104": "O110 1.84, O114 1.88, N127 1.89, N138 1.90", "H121": "O98 0.99", "H122": "O116 0.97"}, "bonds_that_tie_it_to_the_surface_Å": {"Ga104": [1.84, 1.88]}, "ligands'_bonds_to_metal_atoms_Å": ["Me₂amd: N123–Ga102 1.94, N127–Ga104 1.89", "Me₂amd: N138–Ga104 1.90, N142–Ga106 2.02"], "rise_from_its_starting_place_Å": 1.56, "bader_charges_e": {"Ga104": 1.86, "N123": -1.32, "N127": -1.33, "N138": -1.34, "N142": -1.29, "sum over the ligands": -0.91}, "gap_eV": {"r²SCAN+rVV10": 1.97, "HSE06-D3(BJ)": 3.14}, "band_edges_from_the_vacuum_eV": {"r²SCAN+rVV10": {"highest_filled": -4.79, "lowest_empty": -2.82}, "HSE06-D3(BJ)": {"highest_filled": -5.59, "lowest_empty": -2.44}}, "dipole_e_Å": 1.17, "positions_Å": "O98 4.44 11.77 12.17; Ga102 7.19 12.94 13.87; Ga104 4.28 13.62 14.99; Ga106 5.85 16.02 13.57; O110 2.87 13.52 13.80; O114 5.54 13.86 13.63; O116 5.96 8.98 14.78; H121 5.38 11.64 12.43; H122 6.89 9.16 14.95; N123 7.02 12.22 15.66; C124 8.33 12.13 16.33; C125 5.96 11.68 16.24; C126 6.11 10.68 17.35; N127 4.71 12.00 15.87; C128 3.59 11.16 16.28; H129 8.25 12.45 17.38; H130 8.74 11.12 16.28; H131 9.01 12.81 15.82; H132 7.14 10.44 17.55; H133 5.65 11.06 18.27; H134 5.59 9.77 17.06; H135 3.74 10.13 15.94; H136 2.67 11.53 15.84; H137 3.46 11.16 17.37; N138 3.93 15.22 15.97; C139 2.56 15.62 16.29; C140 4.95 16.05 16.18; C141 4.75 17.26 17.03; N142 6.10 15.77 15.56; C143 7.34 16.37 16.05; H144 2.45 15.84 17.36; H145 2.27 16.50 15.70; H146 1.88 14.80 16.05; H147 4.06 17.91 16.48; H148 5.68 17.80 17.18; H149 4.30 17.01 17.99; H150 8.17 15.84 15.59; H151 7.43 17.42 15.77; H152 7.41 16.25 17.13"}, {"state": "H(Me₂amd)", "formula": "C₄H₁₀N₂", "other_starts_relaxed_by_dft_lie_higher_by_eV": [0.05], "bonded_neighbours_Å": {"H1": "N2 1.00"}, "bader_charges_e": {"H1": 0.39, "N6": -1.24}}]}, "run_times": ["r²SCAN+rVV10 relaxation in our DFT code, with the learned potential PET-MAD choosing the steps, 14 runs (120 to 152 atoms): 58 to 176 s each on 16 vCPUs (AMD EPYC, AMD EPYC 9755, Intel Xeon).", "r²SCAN+rVV10 single point in our DFT code, with a search for lower electronic states, 14 runs (120 to 152 atoms): 66 to 246 s each on 16 vCPUs (AMD EPYC, AMD EPYC 9755, Intel Xeon).", "search for low forms with the learned potential PET-MAD and D3(BJ), 6 runs (122 to 152 atoms): 2,081 to 6,232 s each on 16 vCPUs (AMD EPYC).", "search for low forms with the learned potential PET-MAD and D3(BJ) (120 atoms): 2,287 s on 32 vCPUs (AMD EPYC).", "rev-vdW-DF2 single point in our DFT code, with a search for lower electronic states, 3 runs (120 to 152 atoms): 42 to 115 s each on 16 vCPUs (AMD EPYC, AMD EPYC 9755, Intel Xeon).", "RPBE single point in our DFT code, with a search for lower electronic states, 3 runs (120 to 152 atoms): 30 to 84 s each on 16 vCPUs (AMD EPYC, AMD EPYC 9755).", "HSE06-D3(BJ) single point in our DFT code, with a search for lower electronic states (120 atoms): 12 s on one H200.", "ωB97M-V single point in our DFT code, with a search for lower electronic states (120 atoms): 27 s on one H200.", "HSE06-D3(BJ) single point in our DFT code, with a search for lower electronic states (136 atoms): 19 s on one H100.", "ωB97M-V single point in our DFT code, with a search for lower electronic states (136 atoms): 36 s on one H100.", "HSE06-D3(BJ) single point in our DFT code, with a search for lower electronic states (152 atoms): 932 s on 16 vCPUs (Intel Xeon).", "ωB97M-V single point in our DFT code, with a search for lower electronic states (152 atoms): 1,490 s on 16 vCPUs (AMD EPYC).", "search for a molecule's low forms with the learned potential OrbMol-v2 (16 atoms): 80 s on 8 vCPUs (AMD EPYC).", "r²SCAN+rVV10 relaxation of a molecule in our DFT code, with the learned potential OrbMol-v2 choosing the steps, 2 runs (16 atoms): 28 to 30 s each on 16 vCPUs (AMD EPYC).", "r²SCAN+rVV10 single point of a molecule in our DFT code, with a search for lower electronic states, 2 runs (16 atoms): 45 to 47 s each on 8 vCPUs (AMD EPYC).", "rev-vdW-DF2 single point of a molecule in our DFT code, with a search for lower electronic states (16 atoms): 47 s on 8 vCPUs (AMD EPYC).", "RPBE single point of a molecule in our DFT code, with a search for lower electronic states (16 atoms): 29 s on 8 vCPUs (AMD EPYC).", "HSE06-D3(BJ) single point of a molecule in our DFT code, with a search for lower electronic states (16 atoms): 27 s on 16 vCPUs (AMD EPYC).", "ωB97M-V single point of a molecule in our DFT code, with a search for lower electronic states (16 atoms): 129 s on 16 vCPUs (AMD EPYC)."]}